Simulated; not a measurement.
{"material": "P6₃/mmc Lu(10-10) on Pbam Y₄C₅(110)", "family": "joints between two conductors", "design": {"substrate": "Y4C5", "film": "Lu", "fit": 1}, "method": "One abrupt interface between two stoichiometric slabs in vacuum, at 0 K, with the film strained to the substrate. Indices are on the axes of each space group's standard setting. Each crystal was relaxed beforehand in r²SCAN+rVV10 in VASP. The learned potential PET-MAD ranked its faces and endings, and with D3 chose the arrangement, and but for magnetic metals and some other magnets set the film's thinning and inner displacements and each slab's far face, which DFT holds as they are. r²SCAN+rVV10 in our DFT code (PAW, 480 eV, dipole correction) relaxed up to 6 Å on each side of the interface, and the same atoms of each slab alone, for up to three pairs of endings. The values are those of the pair with the highest work of separation less the cost of its two cuts, which is the potential's less what the bare slabs gain in DFT.", "check_against_measurements": {"summary": "The works were compared with published values for 30 pairs. The 6 pairs of solid elements, whose values rest on estimated surface energies, were 0.27 J/m² off (root mean square), but the 24 of a metal on a carbide, nitride or boride, mostly measured as liquid drops and then raised by 28% (the median by which the solid metals' calculated surface energies exceed their liquids' measured surface tensions), were 1.3 J/m² too high on average, and their differences hardly beat predicting none (1.15 against 1.26 J/m²). The work functions of 41 faces, nearly all of elements, were 0.31 eV off, and 0.11 eV too low on average. Works between other compounds, and the distance, are unchecked. About a fifth of the library was added after this comparison: most of its magnets, ordered alloys and semimetals, every crystal of over 24 atoms, and those with Pr, Nd or a noble gas.", "properties": {"work of separation": {"bar": "missed, with an error in a change of 1.18 J/m², against a bar of 0.45 and 1.44 for predicting no change", "least_change_taken_as_resolved": "1.45 J/m²"}, "contact potential": {"bar": "missed, with an error in a change of 0.41 eV, against a bar of 0.30 and 0.82 for predicting no change", "least_change_taken_as_resolved": "0.45 eV"}}}, "known_limit": "Where our DFT code holds a lanthanide's 4f shell in the core, it uses pslibrary's PAW files with an added f projector. That projector was set by agreement with VASP, so a repeat in VASP isn't wholly independent.", "warnings": ["The 4f electrons of Lu are held in the core, as for a trivalent atom, by pslibrary's PAW files with an added f projector that was set by agreement with VASP.", "Nothing tests how far the two crystals would react in time, or whether this interface could be grown. Other faces, endings or oxygen contents can give very different values."], "substrate": {"formula": "Y4C5", "space_group": "Pbam", "lattice_lengths_A": [6.567, 11.939, 3.661], "face": "(110)", "cells_in_the_ending": 1, "outer_planes_before_relaxing": "C, C at 0.4 Å, Y₂ at 0.8 Å, YC at 1.3 Å", "on_the_relaxed_bare_face": "each element's outermost atom lies at a depth of 0.0 Å for C and 0.6 Å for Y", "bare_work_function_eV": 3.65}, "film": {"formula": "Lu", "space_group": "P6_3/mmc", "lattice_lengths_A": [3.5, 3.5, 5.46], "face": "(10-10)", "cells_in_the_ending": 1, "outer_planes_before_relaxing": "Lu, Lu at 1.0 Å", "note": "The lattice lengths are the unstrained crystal's, and the bare levels the strained film's.", "bare_work_function_eV": 3.65}, "fit": "8 cells of Lu(10-10) on 3 of Y₄C₅(110), with [0001] along [001], in 149.7 Å² and 172 atoms; the film is strained by +0.6% and −2.7% in the plane and +0.9% along its normal", "values": {"work_of_separation_J_per_m2": 2.11, "shortest_distance_across_A": 2.28, "contact_potential_eV": 0.01}, "standard_errors": {}, "definitions": {"work_of_separation_J_per_m2": "The energy to part the interface into two relaxed slabs, with the film still strained.", "shortest_distance_across_A": "The shortest distance between an atom of the substrate and one of the film.", "contact_potential_eV": "The film's work function less the substrate's, on the bare faces that join."}, "search": ["the learned potential PET-MAD, with D3's dispersion, relaxed 32 placings, and has a work of separation of 2.28 J/m² for this one", "Y₄C₅ ends, before relaxing and in one cell of its face, in C, C at 0.4 Å, Y₂ at 0.8 Å, YC at 1.3 Å", "Lu ends, before relaxing and in one cell of its face, in Lu, Lu at 1.0 Å"], "other_endings": [], "bonding": "shortest distance across 2.28 Å (Lu–C, the film's atom first); contacts within 1.17 times their covalent radii and 0.7 Å of both atoms' shortest: Lu–C 12.0 per nm² at 2.28–2.86 Å, Lu–Y 6.0 per nm² at 3.06–4.05 Å", "structure": {"cell_A": [[10.984, 0.0, 0.0], [0.0, 13.626, 0.0], [0.0, 0.0, 35.84]], "symbols": "C C Y Y C Y C Y C C Y C Y C Y Y C C C C Y Y C Y C Y C C Y C Y C Y Y C C C C Y Y C Y C Y C C Y C Y C Y Y C C C C Y Y C Y C Y C C Y C Y C Y Y C C C C Y Y C Y C Y C C Y C Y C Y Y C C C C Y Y C Y C Y C C Y C Y C Y Y C C Lu Lu Lu Lu Lu Lu Lu Lu Lu Lu Lu Lu Lu Lu Lu Lu Lu Lu Lu Lu Lu Lu Lu Lu Lu Lu Lu Lu Lu Lu Lu Lu Lu Lu Lu Lu Lu Lu Lu Lu Lu Lu Lu Lu Lu Lu Lu Lu Lu Lu Lu Lu Lu Lu Lu Lu Lu Lu Lu Lu Lu Lu Lu Lu", "substrate_atoms": 108, "positions_from_the_learned_potential_A": [[1.84, 6.71, 7.11], [1.83, 7.98, 7.05], [0.0, 1.35, 7.62], [1.83, 10.4, 7.7], [1.83, 12.79, 8.08], [1.83, 4.43, 8.11], [1.83, 0.32, 8.76], [0.0, 7.58, 8.75], [10.98, 3.15, 9.2], [0.0, 9.98, 9.24], [0.0, 12.4, 9.84], [1.83, 6.05, 9.83], [1.83, 1.98, 10.46], [1.83, 7.08, 10.68], [1.83, 9.64, 10.97], [10.98, 4.89, 11.05], [1.83, 11.99, 11.47], [1.83, 13.28, 11.81], [1.83, 3.54, 12.49], [1.84, 4.82, 12.87], [0.0, 11.92, 13.27], [1.86, 7.16, 13.37], [1.88, 9.67, 13.65], [1.82, 1.21, 13.86], [1.85, 10.7, 14.48], [0.0, 4.36, 14.48], [10.98, 0.01, 15.03], [10.98, 6.81, 15.01], [10.98, 9.23, 15.55], [1.82, 2.87, 15.57], [1.78, 12.36, 16.19], [1.88, 3.91, 16.43], [1.75, 6.42, 16.59], [10.96, 1.8, 16.79], [1.86, 8.88, 17.65], [1.64, 10.15, 17.21], [5.5, 6.71, 7.11], [5.5, 7.98, 7.05], [3.66, 1.35, 7.62], [5.49, 10.4, 7.7], [5.49, 12.79, 8.08], [5.49, 4.43, 8.11], [5.5, 0.32, 8.76], [3.66, 7.58, 8.75], [3.66, 3.15, 9.2], [3.66, 9.98, 9.24], [3.66, 12.4, 9.84], [5.49, 6.05, 9.83], [5.49, 1.98, 10.46], [5.49, 7.08, 10.68], [5.49, 9.64, 10.97], [3.66, 4.89, 11.05], [5.49, 11.99, 11.47], [5.49, 13.28, 11.81], [5.49, 3.56, 12.47], [5.48, 4.83, 12.88], [3.67, 11.87, 13.3], [5.48, 7.17, 13.46], [5.48, 9.71, 13.67], [5.48, 1.18, 13.81], [5.47, 10.68, 14.56], [3.65, 4.42, 14.52], [3.68, 13.6, 15.03], [3.68, 6.86, 15.13], [3.66, 9.23, 15.79], [5.49, 2.86, 15.51], [5.51, 12.35, 16.26], [5.49, 3.97, 16.26], [5.47, 6.3, 16.77], [3.7, 1.76, 16.64], [5.81, 9.97, 17.47], [5.24, 10.86, 18.35], [9.16, 6.71, 7.11], [9.16, 7.98, 7.05], [7.33, 1.35, 7.62], [9.15, 10.4, 7.7], [9.15, 12.79, 8.08], [9.15, 4.43, 8.11], [9.16, 0.32, 8.76], [7.32, 7.58, 8.75], [7.32, 3.15, 9.2], [7.32, 9.98, 9.24], [7.32, 12.4, 9.84], [9.15, 6.05, 9.83], [9.15, 1.98, 10.46], [9.15, 7.08, 10.68], [9.15, 9.64, 10.97], [7.32, 4.89, 11.05], [9.16, 11.99, 11.47], [9.16, 13.28, 11.81], [9.16, 3.55, 12.47], [9.15, 4.82, 12.87], [7.31, 11.87, 13.29], [9.12, 7.15, 13.37], [9.14, 9.69, 13.62], [9.16, 1.22, 13.85], [9.15, 10.7, 14.47], [7.32, 4.41, 14.52], [7.31, 13.61, 15.0], [7.3, 6.82, 15.12], [7.34, 9.23, 15.74], [9.16, 2.88, 15.55], [9.2, 12.35, 16.19], [9.04, 3.86, 16.47], [9.23, 6.42, 16.6], [7.28, 1.75, 16.61], [9.1, 8.85, 17.58], [9.34, 10.15, 17.23], [10.84, 7.41, 28.79], [8.09, 5.7, 27.75], [10.84, 9.11, 25.89], [8.09, 7.4, 24.84], [10.83, 7.45, 22.75], [8.11, 5.65, 21.92], [10.9, 9.21, 19.13], [8.05, 7.46, 19.22], [5.35, 7.41, 28.79], [2.6, 5.7, 27.75], [5.34, 9.11, 25.89], [2.59, 7.4, 24.84], [5.35, 7.39, 22.87], [2.59, 5.63, 21.96], [5.35, 8.97, 19.89], [2.68, 7.43, 19.3], [10.84, 10.81, 28.79], [8.09, 9.1, 27.75], [10.84, 12.51, 25.89], [8.09, 10.81, 24.84], [10.83, 10.8, 22.72], [8.09, 9.13, 21.88], [10.83, 12.51, 19.75], [7.75, 10.76, 18.83], [5.35, 10.81, 28.79], [2.6, 9.1, 27.75], [5.34, 12.51, 25.89], [2.59, 10.81, 24.84], [5.33, 10.8, 22.82], [2.6, 9.12, 21.94], [5.31, 12.64, 19.86], [2.88, 10.82, 19.05], [10.84, 0.6, 28.79], [8.09, 12.51, 27.75], [10.84, 2.3, 25.89], [8.09, 0.59, 24.84], [10.82, 0.56, 22.82], [8.08, 12.46, 21.91], [10.8, 2.35, 20.16], [8.2, 0.57, 19.37], [5.35, 0.6, 28.79], [2.6, 12.51, 27.75], [5.34, 2.3, 25.89], [2.59, 0.59, 24.84], [5.34, 0.6, 22.84], [2.57, 12.5, 21.96], [5.36, 2.34, 19.88], [2.47, 0.61, 19.39], [10.84, 4.0, 28.79], [8.09, 2.29, 27.75], [10.84, 5.7, 25.89], [8.09, 4.0, 24.84], [10.83, 4.03, 22.95], [8.04, 2.37, 21.94], [10.85, 5.75, 19.99], [8.23, 4.06, 18.77], [5.35, 4.0, 28.79], [2.6, 2.29, 27.75], [5.34, 5.7, 25.89], [2.59, 4.0, 24.84], [5.35, 3.98, 22.94], [2.63, 2.38, 21.95], [5.35, 5.6, 20.12], [2.49, 4.02, 18.81]], "relaxed_positions_A": [[1.84, 6.71, 7.11], [1.83, 7.98, 7.05], [0.0, 1.35, 7.62], [1.83, 10.4, 7.7], [1.83, 12.79, 8.08], [1.83, 4.43, 8.11], [1.83, 0.32, 8.76], [0.0, 7.58, 8.75], [10.98, 3.15, 9.2], [0.0, 9.98, 9.24], [0.0, 12.4, 9.84], [1.83, 6.05, 9.83], [1.83, 1.98, 10.46], [1.83, 7.08, 10.68], [1.83, 9.64, 10.97], [10.98, 4.89, 11.05], [1.83, 11.99, 11.47], [1.83, 13.28, 11.81], [1.83, 3.51, 12.55], [1.84, 4.8, 12.89], [0.0, 11.89, 13.28], [1.86, 7.16, 13.38], [1.86, 9.67, 13.6], [1.84, 1.19, 13.89], [1.85, 10.65, 14.48], [-0.0, 4.39, 14.49], [11.0, 0.0, 15.03], [11.0, 6.83, 15.03], [10.98, 9.22, 15.61], [1.86, 2.86, 15.68], [1.81, 12.32, 16.17], [1.86, 4.04, 16.32], [1.78, 6.44, 16.59], [10.93, 1.79, 16.79], [1.85, 8.87, 17.72], [1.67, 10.12, 17.2], [5.5, 6.71, 7.11], [5.5, 7.98, 7.05], [3.66, 1.35, 7.62], [5.49, 10.4, 7.7], [5.49, 12.79, 8.08], [5.49, 4.43, 8.11], [5.5, 0.32, 8.76], [3.66, 7.58, 8.75], [3.66, 3.15, 9.2], [3.66, 9.98, 9.24], [3.66, 12.4, 9.84], [5.49, 6.05, 9.83], [5.49, 1.98, 10.46], [5.49, 7.08, 10.68], [5.49, 9.64, 10.97], [3.66, 4.89, 11.05], [5.49, 11.99, 11.47], [5.49, 13.28, 11.81], [5.49, 3.58, 12.42], [5.49, 4.82, 12.89], [3.68, 11.85, 13.31], [5.49, 7.17, 13.47], [5.5, 9.7, 13.64], [5.5, 1.17, 13.82], [5.5, 10.64, 14.57], [3.67, 4.41, 14.52], [3.69, 13.59, 15.04], [3.67, 6.89, 15.12], [3.71, 9.22, 15.86], [5.49, 2.84, 15.51], [5.52, 12.31, 16.29], [5.52, 3.95, 16.26], [5.47, 6.27, 16.79], [3.77, 1.68, 16.69], [5.78, 9.9, 17.52], [5.19, 10.83, 18.36], [9.16, 6.71, 7.11], [9.16, 7.98, 7.05], [7.33, 1.35, 7.62], [9.15, 10.4, 7.7], [9.15, 12.79, 8.08], [9.15, 4.43, 8.11], [9.16, 0.32, 8.76], [7.32, 7.58, 8.75], [7.32, 3.15, 9.2], [7.32, 9.98, 9.24], [7.32, 12.4, 9.84], [9.15, 6.05, 9.83], [9.15, 1.98, 10.46], [9.15, 7.08, 10.68], [9.15, 9.64, 10.97], [7.32, 4.89, 11.05], [9.16, 11.99, 11.47], [9.16, 13.28, 11.81], [9.16, 3.55, 12.47], [9.15, 4.81, 12.88], [7.32, 11.86, 13.31], [9.13, 7.16, 13.39], [9.15, 9.67, 13.64], [9.19, 1.2, 13.84], [9.16, 10.67, 14.5], [7.32, 4.43, 14.51], [7.33, 13.61, 14.97], [7.3, 6.82, 15.12], [7.33, 9.21, 15.78], [9.16, 2.86, 15.55], [9.2, 12.34, 16.2], [9.04, 3.89, 16.41], [9.23, 6.41, 16.63], [7.3, 1.7, 16.59], [9.13, 8.8, 17.54], [9.3, 10.14, 17.31], [10.77, 7.42, 28.99], [8.03, 5.71, 27.95], [10.77, 9.12, 26.09], [8.02, 7.42, 25.04], [10.77, 7.44, 22.94], [8.08, 5.68, 22.02], [10.88, 9.14, 19.22], [7.94, 7.49, 19.19], [5.28, 7.42, 28.99], [2.53, 5.71, 27.95], [5.28, 9.12, 26.09], [2.53, 7.42, 25.04], [5.29, 7.41, 23.01], [2.49, 5.65, 22.06], [5.32, 9.03, 20.0], [2.7, 7.41, 19.32], [10.77, 10.83, 28.99], [8.03, 9.12, 27.95], [10.77, 12.53, 26.09], [8.02, 10.82, 25.04], [10.77, 10.79, 22.94], [8.01, 9.14, 21.96], [10.71, 12.46, 19.95], [7.67, 10.8, 18.85], [5.28, 10.83, 28.99], [2.53, 9.12, 27.95], [5.28, 12.53, 26.09], [2.53, 10.82, 25.04], [5.28, 10.83, 23.0], [2.58, 9.12, 22.01], [5.19, 12.6, 19.89], [2.8, 10.81, 19.07], [10.77, 0.61, 28.99], [8.03, 12.52, 27.95], [10.77, 2.31, 26.09], [8.02, 0.6, 25.04], [10.75, 0.58, 22.97], [8.03, 12.49, 22.04], [10.69, 2.31, 20.21], [8.07, 0.54, 19.36], [5.28, 0.61, 28.99], [2.53, 12.52, 27.95], [5.28, 2.31, 26.09], [2.53, 0.6, 25.04], [5.28, 0.59, 23.0], [2.47, 12.51, 22.07], [5.27, 2.32, 19.98], [2.32, 0.61, 19.4], [10.77, 4.02, 28.99], [8.03, 2.31, 27.95], [10.77, 5.72, 26.09], [8.02, 4.01, 25.04], [10.76, 4.02, 23.07], [7.93, 2.38, 22.03], [10.78, 5.74, 20.09], [8.12, 4.06, 18.75], [5.28, 4.02, 28.99], [2.53, 2.31, 27.95], [5.28, 5.72, 26.09], [2.53, 4.01, 25.04], [5.29, 4.01, 23.09], [2.6, 2.38, 22.04], [5.3, 5.62, 20.18], [2.39, 3.96, 18.78]], "largest_force_eV_per_A": 0.062}, "run_times": ["structure search with the learned potential PET-MAD and D3 (172 atoms): 233 s on 16 vCPUs (AMD EPYC).", "r²SCAN+rVV10 relaxation of a slab in our DFT code, 3 runs (64 to 172 atoms): 662 to 4,307 s each on 16 vCPUs (Intel Xeon).", "r²SCAN+rVV10 single point of a slab in our DFT code (172 atoms): 1,124 s on 60 vCPUs (Intel Xeon).", "r²SCAN+rVV10 relaxation of a slab in our DFT code (108 atoms): 89 s on 16 vCPUs (Intel Xeon).", "r²SCAN+rVV10 single point of a slab in our DFT code (108 atoms): 93 s on 16 vCPUs (Intel Xeon).", "r²SCAN+rVV10 single point of a slab in our DFT code (64 atoms): 639 s on 16 vCPUs (Intel Xeon)."]}